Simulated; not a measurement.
{"formula": "Na2Al2Si3O10·2H2O", "space_group": "Fdd2", "property": "large polarons", "method": {"name": "r²SCAN, by Fröhlich's model and Feynman's solution of it, from the band masses, the Born charges and the vibrations at Γ", "program": "dft", "known_error": "In our tests on six simple semiconductors and halides, the electrons' coupling lay within 20% of the value that follows from measurements in five (listed by Devreese, arXiv:cond-mat/0004497) and was half of it in CuCl (whose measured phonon we took from memory), and holes, edges of d or f bands and compounds of Pb, Bi or Po weren't tested."}, "notes": ["Masses are in electron masses, at the polar phonons' energy from each band edge, and α is the Fröhlich coupling. The model leaves out short-range forces, which can trap a carrier whatever its α.", "The remaining notes are on the crystal's structure and ground state.", "The gap in r²SCAN is typically 20 to 30% too narrow, by our tests."], "caution": "The crystal's structure or ground state is in some doubt; see the notes after the results.", "structure": {"cell": {"a": 18.266, "b": 18.591, "c": 6.585}, "sites": [["Na", "16b", 0.0297, 0.2193, 0], ["Al", "16b", 0.0366, 0.4054, 0.2523], ["H", "16b", 0.051, 0.3562, 0.8309], ["H", "16b", 0.1026, 0.3118, 0.6875], ["Si", "8a", 0, 0, 0.3672], ["Si", "16b", 0.0975, 0.0382, 0.9944], ["O", "16b", 0.0225, 0.4308, 0.0002], ["O", "16b", 0.0449, 0.0978, 0.8914], ["O", "16b", 0.0559, 0.3108, 0.7567], ["O", "16b", 0.0702, 0.0226, 0.2277], ["O", "16b", 0.0687, 0.3167, 0.2577], ["O", "16b", 0.0984, 0.4641, 0.3672]], "relaxed_in": "r²SCAN", "starting_structure": "a measured one from the Crystallography Open Database"}, "values": {"electron_frohlich_coupling": 2.56, "electron_polaron_binding_meV": 191, "electron_polaron_mass_m_e": 0.87, "hole_frohlich_coupling": null, "hole_polaron_binding_meV": null, "hole_polaron_mass_m_e": null, "mean_longitudinal_polar_phonon_meV": 72}, "ground_state": {"method": "r²SCAN", "program": "dft", "energy_above_hull_meV_per_atom": 0, "magnetic_order": "none"}, "notes_on_the_results": {"notes": ["ε∞ is 2.20 and ε₀ is 4.74, and 1/ε∞ − 1/ε₀, as a mean over directions, is 0.242. The longitudinal polar modes that screen most lie between 23 and 140 meV. One mean stands for them only roughly.", "Electrons, at Γ: the conductivity mass is 0.52, and α uses ⟨√m⟩² = 0.52. Summed over the polar modes, α is 2.56, and with a mean phonon of 72 meV the length √(ħ/2mω) is 10.1 Å. The polaron is bound by 191 meV, and its mass is 0.87.", "Holes, at Γ: their bands are flat in some direction, so they have no mass, and the model doesn't apply.", "The remaining notes are on the crystal's structure and ground state.", "Learned potentials relaxed some other structures of this formula and put them higher, and DFT didn't calculate them, so one may still be lower."]}, "run_times": {"this_property": ["r²SCAN DFPT Γ-point phonons, permittivity and Born charges with their ground state (46 atoms, 24 k-points, further k-points of its own for the field's response): 98 s on 16 vCPUs (AMD EPYC).", "r²SCAN single point with band energies, 3 runs (46 atoms, 24 k-points): from 13 s (bands at 4 k-points) to 39 s (bands at 56 k-points) on 16 vCPUs, summing to 67 s.", "Together these used 44 vCPU-minutes."]}}